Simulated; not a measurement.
{"formula": "C2H6CdO6", "space_group": "P2_1/c", "property": "effective masses", "method": {"name": "r²SCAN+rVV10 without spin–orbit coupling or phonons, as the bare bands' conductivity masses, averaged over each edge's carriers at 300 K", "program": "The DFT code and BoltzTraP2 26.3.1", "known_error": "We have no test on bands as narrow as its holes', whose masses depend strongly on the functional, and whose real carriers often hop as small polarons, while in our tests the electrons' masses of 12 semiconductors were 8% off HSE06's."}, "notes": ["A carrier's mass is the harmonic mean over directions.", "The distance to the next band is the least at one k-point, among the states within 0.1 eV of the edge.", "Values are capped at 50 mₑ. A heavier mass is only rough, and the interpolation's noise can make it far too light.", "The remaining notes are on the crystal's structure and ground state.", "The gap in r²SCAN+rVV10 is typically 20 to 30% too narrow, by our tests."], "values": {"electron_mass_mₑ": 2.9, "electron_masses_by_direction_mₑ": {"at 13° from c": 1.9, "at 13° from the normal to the bc plane": 2.6, "along b": 10}, "electron_density_of_states_mass_mₑ": 2.8, "effective_density_of_conduction_states_at_300_K_per_cm3": 1.2e+20, "conduction_bottom_at": "Γ", "distance_to_the_next_conduction_band_eV": 0.0, "hole_mass_mₑ": 3.1, "hole_masses_by_direction_mₑ": {"along c": 1.5, "along b": 3.3, "normal to the bc plane": "over 50"}, "hole_density_of_states_mass_mₑ": 3.9, "effective_density_of_valence_states_at_300_K_per_cm3": 2e+20, "valence_top_at": "Γ", "distance_to_the_next_valence_band_eV": 0.05}, "structure": {"cell": {"a": 8.921, "b": 7.208, "c": 9.662, "beta": 97.39}, "sites": [["Cd", "2a", 0, 0, 0], ["Cd", "2d", 0.5, 0, 0.5], ["H", "4e", 0.0493, 0.1508, 0.2792], ["H", "4e", 0.1679, 0.0402, 0.6253], ["H", "4e", 0.2095, 0.1002, 0.2335], ["H", "4e", 0.2606, 0.6323, 0.4482], ["H", "4e", 0.3, 0.0783, 0.9763], ["H", "4e", 0.4157, 0.7655, 0.7539], ["C", "4e", 0.1647, 0.5977, 0.076], ["C", "4e", 0.4744, 0.1774, 0.2012], ["O", "4e", 0.0545, 0.7012, 0.0909], ["O", "4e", 0.1061, 0.1378, 0.1987], ["O", "4e", 0.2309, 0.5051, 0.4182], ["O", "4e", 0.2716, 0.6425, 0.0085], ["O", "4e", 0.4069, 0.0702, 0.275], ["O", "4e", 0.4228, 0.2242, 0.0786]], "relaxed_in": "r²SCAN+rVV10", "starting_structure": "a calculated one from the Materials Project"}, "ground_state": {"method": "r²SCAN+rVV10", "program": "dft", "energy_above_hull_meV_per_atom": 91, "magnetic_order": "none"}, "notes_on_the_results": {"notes": ["Holes, whose edge lies at Γ: 1.51 mₑ along c, 3.34 along b and 140 normal to the bc plane, with a harmonic mean of 3.10. Their density-of-states mass, with all bands and valleys, is 3.94 mₑ. At the edge's own wavevector, the next band lies 0.16 eV lower. Among the states within 0.1 eV of the edge, that vertical distance falls to about 0.05 eV."]}, "run_times": {"this_property": ["r²SCAN+rVV10 single point with band energies, 5 runs (60 atoms, 18 k-points): from 17 s (bands at 32 k-points) to 68 s (bands at 320 k-points) on 16 vCPUs (AMD EPYC), summing to 4.3 min.", "BoltzTraP2, band interpolation and Boltzmann transport (60 atoms, 13 bands, 478 irreducible k-points): 5 s on 4 vCPUs (AMD EPYC).", "Together these used 69 vCPU-minutes."]}}